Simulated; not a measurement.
{"formula": "Ba2AgZn4Ga3", "space_group": "P-4m2", "property": "relaxed structure and formation energy", "method": {"name": "r²SCAN", "program": "dft", "known_error": "On alloys and other crystals with few anions or none in our tests, it missed measured formation enthalpies by 0.05 eV per atom and volumes by 1.5% on average. Its competing phases and elements may have used any of our builds. Put on one zero, their energies agreed within 0.13 meV per atom in nine of ten, but about one magnetic run in fifty ended in another state."}, "notes": ["A learned potential took the relaxation's first steps, and DFT finished it. No distortion of lower symmetry was looked for, except any that an order of spins or orbitals brings, so the crystal may be unstable against one.", "The hull is built from a list of measured and predicted phases of these elements, in the same method. Most of those were relaxed by a learned potential and then loosely by DFT, which in a few left the potential's cell as it was.", "In our tests the cohesive energies of 22 transition metals missed by 0.4 eV per atom on average, and a compound carries its elements' errors in proportion.", "The states at the Fermi level are averaged over about 0.1 eV.", "A label such as Zn1 counts that element's sites, in the structure's order.", "The formation energy is relative to bcc Ba, fcc Ag, hcp Zn and α-Ga.", "Our list of phases has no other structure of this formula, so none was compared."], "values": {"formation_energy_eV_per_atom": -0.333, "energy_above_hull_meV_per_atom": 41, "cohesive_energy_eV_per_atom": 2.47, "band_gap_eV": 0.0, "states_at_fermi_level_per_eV_per_atom": 0.38, "unenhanced_sommerfeld_coefficient_mJ_per_K2_per_mol_of_atoms": 0.89, "density_g_per_cm3": 6.38, "volume_Å3_per_atom": 22.2, "magnetic_order": "none", "dimensions_of_bonding": 3, "is_polar": false, "nearest_neighbours_Å": {"Ag–Zn": 2.64, "Zn–Ga": 2.64, "Ba–Zn": 3.48}, "neighbours": {"Ba": "8 Zn (4 at 3.48 and 4 at 3.51 Å), 6 Ga (4 at 3.49 and 2 at 3.52 Å) and 2 Ag at 3.52 Å", "Ag": "4 Zn at 2.64 Å, 4 Ga at 3.24 Å and 4 Ba at 3.52 Å", "Zn1 and Zn2": "4 Ga at 2.65 Å, 4 Zn at 3.24 Å and 4 Ba at 3.48 Å", "Zn3": "3 Ga at 2.64 Å, 2 Ag at 2.64 Å and 4 Ba at 3.51 Å", "Ga1": "4 Zn at 2.64 Å, 4 Ag at 3.24 Å and 4 Ba at 3.52 Å [distorted cuboctahedron]", "Ga2": "5 Zn (1 at 2.64 and 4 at 2.65 Å) and 4 Ba at 3.49 Å"}, "lowest_mixture_of_other_formulas": [{"formula": "BaGa2", "space_group": "P6/mmm", "share_of_atoms": 0.396, "formation_energy_eV_per_atom": -0.577, "structure_is_from": "the Materials Project"}, {"formula": "BaZn13", "space_group": "Fm-3c", "share_of_atoms": 0.359, "formation_energy_eV_per_atom": -0.216, "structure_is_from": "the Materials Project"}, {"formula": "BaAg3Zn2", "space_group": "Cmcm", "share_of_atoms": 0.2, "formation_energy_eV_per_atom": -0.225, "structure_is_from": "OQMD"}, {"formula": "BaGa4", "space_group": "I4/mmm", "share_of_atoms": 0.045, "formation_energy_eV_per_atom": -0.509, "structure_is_from": "the Materials Project"}], "energy_above_that_mixture_meV_per_atom": 41}, "structure": {"cell": {"a": 4.582, "c": 10.577}, "sites": [["Ba", "2g", 0, 0.5, 0.2527], ["Ag", "1a", 0, 0, 0], ["Zn", "1c", 0.5, 0.5, 0.5], ["Zn", "1d", 0, 0, 0.5], ["Zn", "2g", 0, 0.5, 0.8751], ["Ga", "1b", 0.5, 0.5, 0], ["Ga", "2g", 0, 0.5, 0.6257]], "relaxed_in": "r²SCAN", "before_relaxation": {"source": "a calculated one from the Alexandria database", "space_group": "P-4m2", "cell": {"a": 4.678, "c": 10.488}, "sites": [["Ba", "2g", 0, 0.5, 0.2527], ["Ag", "1a", 0, 0, 0], ["Zn", "1c", 0.5, 0.5, 0.5], ["Zn", "1d", 0, 0, 0.5], ["Zn", "2g", 0, 0.5, 0.8754], ["Ga", "1b", 0.5, 0.5, 0], ["Ga", "2g", 0, 0.5, 0.6257]]}}, "notes_on_the_results": {"notes": ["No lower state came from starting with parallel or opposed spins."]}, "run_times": {"relaxation_and_ground_state": ["The learned potential PET-MAD, first guess at the structure, which DFT may not use (10 atoms): 15 s on 4 vCPUs (AMD EPYC).", "r²SCAN single point, 10 runs: from 12 s (10 atoms, 144 k-points, light settings) to 35 s (20 atoms, 72 k-points, spin-polarised, light settings) on 4 vCPUs (AMD EPYC), summing to 4.3 min.", "r²SCAN single point (20 atoms, 72 k-points, spin-polarised, light settings): 28 s on 16 vCPUs (AMD EPYC).", "r²SCAN relaxation, 2 runs (10 atoms): 13 s (192 k-points, 4 steps) and 21 s (384 k-points, 5 steps) on 16 vCPUs (AMD EPYC).", "r²SCAN single point with band energies (10 atoms, 196 k-points, bands at 121 k-points): 18 s on 16 vCPUs (AMD EPYC).", "Together these used 39 vCPU-minutes."]}}